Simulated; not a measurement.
{"material": "amorphous Nb₀.₈Si₀.₂O₂.₄ on 4H-SiC", "family": "amorphous insulators on GaN and silicon carbide", "design": {"channel": "4H-SiC", "host": "Nb", "guest": "Si", "share": 0.2, "nitrogen": 0}, "what": "one periodic stack of amorphous Nb₀.₈Si₀.₂O₂.₄ and 4H-SiC(0001), with two interfaces", "formula": "Nb24C120H24O84Si126", "method": "Quenched from the melt with the learned potential PET-MAD, and partly relaxed in r²SCAN with the channel's inner planes held. The barriers use this stack's line-up, HSE06 edges for the channel, and dielectric-dependent PBE0 edges for the vibrating glass. The channel is two mirrored halves, whose backs are capped with hydrogen and face each other across a gap.", "check_against_measurements": {"summary": "Barriers for holes were compared with 18 photoemission values from three groups, mostly of simple oxides on GaN. A change of insulator within one group's values was 0.63 eV off, against 1.03 eV for predicting no change, but among the metal oxides alone it was hardly better than predicting no change. Barriers for electrons failed the same check (1.6 eV off, no better than no change), and oxynitrides, the interface's own dipole and the other properties are unchecked.", "properties": {"barrier for holes": {"bar": "missed, with an error in a change of 0.63 eV, where 0.5 was allowed and predicting no change gives 1.03", "least_change_taken_as_resolved": "0.65 eV"}}, "failed": {"barrier for electrons": "an error in a change of 1.63 eV, against a bar of 0.50 and 1.60 for predicting no change"}}, "known_limit": "Against 12 measured cases on GaN and SiC, ten of this method's conduction edges were within about 0.8 eV, as often high as low. MgO's was about 3 eV too low, and that of an oxide of Al and Ti 1.5 eV too high. So a change in the barrier for electrons between insulators was no better than predicting none.", "caveats": ["By our own rule, a cell is partly crystallised if its cations' strongest Bragg peak is over half a perfect crystal's. Glassy ones have 0.15 to 0.4 of it, and some lie between.", "The hybrid's gaps of these glasses can miss those of real films by about 2 eV either way. Silica's is 9.9 eV against a measured 8.9 (Afanas'ev and Stesmans, 2000), and MgO's barriers on GaN are 2.3 eV for holes and 0.1 for electrons, against a measured 1.2 and 2.8 (Supardan and colleagues, 2019)."], "quench_ps": 13.8, "partly_crystallised": false, "strongest_bragg_peak_of_the_cations": 0.295, "barriers_ev": {"electrons": -0.215, "holes": 2.773}, "r2scan_gap_at_one_k_point_ev": 1.586, "largest_force_left_ev_angstrom": 0.936, "structure_from_learned_potential": {"lattice_angstrom": [[9.228, 5.328, 0.0], [-9.228, 5.328, 0.0], [0.0, 0.0, 49.796]], "sites_fractional": [["Si", 0.0027, 0.5007, 0.5514], ["Si", 0.1653, 0.8389, 0.5518], ["Si", 0.9995, 0.002, 0.5497], ["Si", 0.1683, 0.337, 0.5491], ["Si", 0.3316, 0.6661, 0.5508], ["Si", 0.3317, 0.1685, 0.5499], ["Si", 0.502, 0.5007, 0.55], ["Si", 0.666, 0.8321, 0.55], ["Si", 0.498, 0.0005, 0.5501], ["Si", 0.6643, 0.3335, 0.5497], ["Si", 0.8307, 0.6642, 0.5509], ["Si", 0.8344, 0.1693, 0.5502], ["C", 0.1663, 0.6711, 0.5388], ["C", 0.3325, 0.0011, 0.5379], ["C", 0.1659, 0.1685, 0.5371], ["C", 0.3361, 0.5028, 0.5374], ["C", 0.4989, 0.8333, 0.5381], ["C", 0.498, 0.3329, 0.5372], ["C", 0.6674, 0.6677, 0.5375], ["C", 0.8326, 0.001, 0.5379], ["C", 0.666, 0.167, 0.5378], ["C", 0.8347, 0.4996, 0.5382], ["C", 0.9975, 0.8327, 0.5382], ["C", 0.9997, 0.3344, 0.5375], ["Si", 0.1664, 0.6679, 0.5004], ["Si", 0.333, 0.9999, 0.4999], ["Si", 0.1666, 0.1671, 0.4995], ["Si", 0.3341, 0.5007, 0.4997], ["Si", 0.4995, 0.833, 0.5], ["Si", 0.4992, 0.333, 0.4996], ["Si", 0.6669, 0.667, 0.4998], ["Si", 0.8333, 0.0002, 0.4998], ["Si", 0.6665, 0.1668, 0.4998], ["Si", 0.834, 0.5001, 0.5001], ["Si", 0.9994, 0.8327, 0.5001], ["Si", 0.9996, 0.3335, 0.4998], ["C", 0.1667, 0.5, 0.4872], ["C", 0.3333, 0.8333, 0.4872], ["C", 0.1667, 1.0, 0.4872], ["C", 0.3333, 0.3333, 0.4872], ["C", 0.5, 0.6667, 0.4872], ["C", 0.5, 0.1667, 0.4872], ["C", 0.6667, 0.5, 0.4872], ["C", 0.8333, 0.8333, 0.4872], ["C", 0.6667, 1.0, 0.4872], ["C", 0.8333, 0.3333, 0.4872], ["C", 0.0, 0.6667, 0.4872], ["C", 0.0, 0.1667, 0.4872], ["Si", 0.1667, 0.5, 0.4492], ["Si", 0.3333, 0.8333, 0.4492], ["Si", 0.1667, 1.0, 0.4492], ["Si", 0.3333, 0.3333, 0.4492], ["Si", 0.5, 0.6667, 0.4492], ["Si", 0.5, 0.1667, 0.4492], ["Si", 0.6667, 0.5, 0.4492], ["Si", 0.8333, 0.8333, 0.4492], ["Si", 0.6667, 1.0, 0.4492], ["Si", 0.8333, 0.3333, 0.4492], ["Si", 0.0, 0.6667, 0.4492], ["Si", 0.0, 0.1667, 0.4492], ["C", 0.1667, 0.6667, 0.4365], ["C", 0.3333, 0.0, 0.4365], ["C", 0.1667, 0.1667, 0.4365], ["C", 0.3333, 0.5, 0.4365], ["C", 0.5, 0.8333, 0.4365], ["C", 0.5, 0.3333, 0.4365], ["C", 0.6667, 0.6667, 0.4365], ["C", 0.8333, 0.0, 0.4365], ["C", 0.6667, 0.1667, 0.4365], ["C", 0.8333, 0.5, 0.4365], ["C", 0.0, 0.8333, 0.4365], ["C", 0.0, 0.3333, 0.4365], ["Si", 0.1667, 0.6667, 0.3986], ["Si", 0.3333, 0.0, 0.3986], ["Si", 0.1667, 0.1667, 0.3986], ["Si", 0.3333, 0.5, 0.3986], ["Si", 0.5, 0.8333, 0.3986], ["Si", 0.5, 0.3333, 0.3986], ["Si", 0.6667, 0.6667, 0.3986], ["Si", 0.8333, 0.0, 0.3986], ["Si", 0.6667, 0.1667, 0.3986], ["Si", 0.8333, 0.5, 0.3986], ["Si", 0.0, 0.8333, 0.3986], ["Si", 0.0, 0.3333, 0.3986], ["C", 1.0, 0.5, 0.3861], ["C", 0.1667, 0.8333, 0.3861], ["C", 0.0, 0.0, 0.3861], ["C", 0.1667, 0.3333, 0.3861], ["C", 0.3333, 0.6667, 0.3861], ["C", 0.3333, 0.1667, 0.3861], ["C", 0.5, 0.5, 0.3861], ["C", 0.6667, 0.8333, 0.3861], ["C", 0.5, 1.0, 0.3861], ["C", 0.6667, 0.3333, 0.3861], ["C", 0.8333, 0.6667, 0.3861], ["C", 0.8333, 0.1667, 0.3861], ["Si", 1.0, 0.5, 0.3481], ["Si", 0.1667, 0.8333, 0.3481], ["Si", 0.0, 0.0, 0.3481], ["Si", 0.1667, 0.3333, 0.3481], ["Si", 0.3333, 0.6667, 0.3481], ["Si", 0.3333, 0.1667, 0.3481], ["Si", 0.5, 0.5, 0.3481], ["Si", 0.6667, 0.8333, 0.3481], ["Si", 0.5, 1.0, 0.3481], ["Si", 0.6667, 0.3333, 0.3481], ["Si", 0.8333, 0.6667, 0.3481], ["Si", 0.8333, 0.1667, 0.3481], ["C", 0.1667, 0.6667, 0.3354], ["C", 0.3333, 0.0, 0.3354], ["C", 0.1667, 0.1667, 0.3354], ["C", 0.3333, 0.5, 0.3354], ["C", 0.5, 0.8333, 0.3354], ["C", 0.5, 0.3333, 0.3354], ["C", 0.6667, 0.6667, 0.3354], ["C", 0.8333, 0.0, 0.3354], ["C", 0.6667, 0.1667, 0.3354], ["C", 0.8333, 0.5, 0.3354], ["C", 0.0, 0.8333, 0.3354], ["C", 0.0, 0.3333, 0.3354], ["H", 0.1667, 0.6667, 0.3139], ["H", 0.3333, 0.0, 0.3139], ["H", 0.1667, 0.1667, 0.3139], ["H", 0.3333, 0.5, 0.3139], ["H", 0.5, 0.8333, 0.3139], ["H", 0.5, 0.3333, 0.3139], ["H", 0.6667, 0.6667, 0.3139], ["H", 0.8333, 0.0, 0.3139], ["H", 0.6667, 0.1667, 0.3139], ["H", 0.8333, 0.5, 0.3139], ["H", 0.0, 0.8333, 0.3139], ["H", 0.0, 0.3333, 0.3139], ["Si", 0.9979, 0.5044, 0.0011], ["Si", 0.1634, 0.835, 0.0001], ["Si", 0.0018, 0.0007, 0.9999], ["Si", 0.1593, 0.3318, 0.0001], ["Si", 0.3302, 0.6657, 0.0003], ["Si", 0.3325, 0.1679, 0.0012], ["Si", 0.496, 0.5003, 0.0008], ["Si", 0.661, 0.8318, 0.9987], ["Si", 0.4973, 0.0043, 0.9991], ["Si", 0.6655, 0.3363, 0.0004], ["Si", 0.8327, 0.67, 0.0009], ["Si", 0.8329, 0.1752, 0.9994], ["C", 0.1658, 0.6692, 0.0128], ["C", 0.3308, 0.0001, 0.0127], ["C", 0.1658, 0.1685, 0.0127], ["C", 0.3281, 0.4981, 0.0129], ["C", 0.4976, 0.8361, 0.0118], ["C", 0.4993, 0.3352, 0.0131], ["C", 0.6645, 0.6686, 0.0126], ["C", 0.8314, 0.0025, 0.0103], ["C", 0.6651, 0.1688, 0.0124], ["C", 0.8305, 0.5014, 0.0131], ["C", 0.9989, 0.8354, 0.0136], ["C", 0.9978, 0.3372, 0.0133], ["Si", 0.1668, 0.6672, 0.0506], ["Si", 0.3328, 0.9996, 0.0505], ["Si", 0.1666, 0.167, 0.0506], ["Si", 0.3321, 0.4993, 0.0506], ["Si", 0.4997, 0.8341, 0.0501], ["Si", 0.5001, 0.3338, 0.0508], ["Si", 0.6664, 0.6673, 0.0505], ["Si", 0.8327, 0.0002, 0.0497], ["Si", 0.6665, 0.1669, 0.0504], ["Si", 0.8326, 0.4999, 0.0508], ["Si", 0.0, 0.8339, 0.0508], ["Si", 0.9997, 0.3341, 0.0508], ["C", 0.1667, 0.5, 0.0631], ["C", 0.3333, 0.8333, 0.0631], ["C", 0.1667, 1.0, 0.0631], ["C", 0.3333, 0.3333, 0.0631], ["C", 0.5, 0.6667, 0.0631], ["C", 0.5, 0.1667, 0.0631], ["C", 0.6667, 0.5, 0.0631], ["C", 0.8333, 0.8333, 0.0631], ["C", 0.6667, 1.0, 0.0631], ["C", 0.8333, 0.3333, 0.0631], ["C", 0.0, 0.6667, 0.0631], ["C", 0.0, 0.1667, 0.0631], ["Si", 0.1667, 0.5, 0.1011], ["Si", 0.3333, 0.8333, 0.1011], ["Si", 0.1667, 1.0, 0.1011], ["Si", 0.3333, 0.3333, 0.1011], ["Si", 0.5, 0.6667, 0.1011], ["Si", 0.5, 0.1667, 0.1011], ["Si", 0.6667, 0.5, 0.1011], ["Si", 0.8333, 0.8333, 0.1011], ["Si", 0.6667, 1.0, 0.1011], ["Si", 0.8333, 0.3333, 0.1011], ["Si", 0.0, 0.6667, 0.1011], ["Si", 0.0, 0.1667, 0.1011], ["C", 0.1667, 0.6667, 0.1138], ["C", 0.3333, 0.0, 0.1138], ["C", 0.1667, 0.1667, 0.1138], ["C", 0.3333, 0.5, 0.1138], ["C", 0.5, 0.8333, 0.1138], ["C", 0.5, 0.3333, 0.1138], ["C", 0.6667, 0.6667, 0.1138], ["C", 0.8333, 0.0, 0.1138], ["C", 0.6667, 0.1667, 0.1138], ["C", 0.8333, 0.5, 0.1138], ["C", 0.0, 0.8333, 0.1138], ["C", 0.0, 0.3333, 0.1138], ["Si", 0.1667, 0.6667, 0.1517], ["Si", 0.3333, 0.0, 0.1517], ["Si", 0.1667, 0.1667, 0.1517], ["Si", 0.3333, 0.5, 0.1517], ["Si", 0.5, 0.8333, 0.1517], ["Si", 0.5, 0.3333, 0.1517], ["Si", 0.6667, 0.6667, 0.1517], ["Si", 0.8333, 0.0, 0.1517], ["Si", 0.6667, 0.1667, 0.1517], ["Si", 0.8333, 0.5, 0.1517], ["Si", 0.0, 0.8333, 0.1517], ["Si", 0.0, 0.3333, 0.1517], ["C", 1.0, 0.5, 0.1642], ["C", 0.1667, 0.8333, 0.1642], ["C", 0.0, 0.0, 0.1642], ["C", 0.1667, 0.3333, 0.1642], ["C", 0.3333, 0.6667, 0.1642], ["C", 0.3333, 0.1667, 0.1642], ["C", 0.5, 0.5, 0.1642], ["C", 0.6667, 0.8333, 0.1642], ["C", 0.5, 1.0, 0.1642], ["C", 0.6667, 0.3333, 0.1642], ["C", 0.8333, 0.6667, 0.1642], ["C", 0.8333, 0.1667, 0.1642], ["Si", 1.0, 0.5, 0.2023], ["Si", 0.1667, 0.8333, 0.2023], ["Si", 0.0, 0.0, 0.2023], ["Si", 0.1667, 0.3333, 0.2023], ["Si", 0.3333, 0.6667, 0.2023], ["Si", 0.3333, 0.1667, 0.2023], ["Si", 0.5, 0.5, 0.2023], ["Si", 0.6667, 0.8333, 0.2023], ["Si", 0.5, 1.0, 0.2023], ["Si", 0.6667, 0.3333, 0.2023], ["Si", 0.8333, 0.6667, 0.2023], ["Si", 0.8333, 0.1667, 0.2023], ["C", 0.1667, 0.6667, 0.2149], ["C", 0.3333, 0.0, 0.2149], ["C", 0.1667, 0.1667, 0.2149], ["C", 0.3333, 0.5, 0.2149], ["C", 0.5, 0.8333, 0.2149], ["C", 0.5, 0.3333, 0.2149], ["C", 0.6667, 0.6667, 0.2149], ["C", 0.8333, 0.0, 0.2149], ["C", 0.6667, 0.1667, 0.2149], ["C", 0.8333, 0.5, 0.2149], ["C", 0.0, 0.8333, 0.2149], ["C", 0.0, 0.3333, 0.2149], ["H", 0.1667, 0.6667, 0.2364], ["H", 0.3333, 0.0, 0.2364], ["H", 0.1667, 0.1667, 0.2364], ["H", 0.3333, 0.5, 0.2364], ["H", 0.5, 0.8333, 0.2364], ["H", 0.5, 0.3333, 0.2364], ["H", 0.6667, 0.6667, 0.2364], ["H", 0.8333, 0.0, 0.2364], ["H", 0.6667, 0.1667, 0.2364], ["H", 0.8333, 0.5, 0.2364], ["H", 0.0, 0.8333, 0.2364], ["H", 0.0, 0.3333, 0.2364], ["O", 0.8263, 0.1608, 0.5836], ["O", 0.3243, 0.3958, 0.833], ["O", 0.8833, 0.613, 0.6815], ["O", 0.1744, 0.357, 0.5815], ["O", 0.8494, 0.6737, 0.9686], ["O", 0.5202, 0.993, 0.8688], ["O", 0.3643, 0.6164, 0.6864], ["Nb", 0.5004, 0.1922, 0.9458], ["O", 0.3115, 0.6704, 0.754], ["Nb", 0.8878, 0.4862, 0.6504], ["O", 0.1119, 0.5941, 0.7141], ["O", 0.0193, 0.9996, 0.9678], ["Nb", 0.2052, 0.5554, 0.9089], ["O", 0.0052, 0.2965, 0.833], ["O", 0.9937, 0.52, 0.9681], ["O", 0.9286, 0.8623, 0.7235], ["O", 0.3382, 0.0978, 0.8692], ["Nb", 0.9969, 0.6661, 0.9458], ["O", 0.0609, 0.8047, 0.7697], ["Si", 0.0335, 0.0326, 0.9359], ["O", 0.3093, 0.1543, 0.5827], ["O", 0.1863, 0.6063, 0.8167], ["O", 0.9449, 0.1162, 0.9304], ["Nb", 0.4836, 0.6488, 0.9447], ["O", 0.9063, 0.9304, 0.7981], ["Nb", 0.2687, 0.2097, 0.8488], ["O", 0.9694, 0.8763, 0.9211], ["O", 0.0692, 0.0955, 0.7575], ["O", 0.6669, 0.8401, 0.5834], ["O", 0.6158, 0.2825, 0.868], ["Nb", 0.9101, 0.4758, 0.7144], ["O", 0.1412, 0.681, 0.9197], ["O", 0.812, 0.6266, 0.6365], ["O", 0.744, 0.7111, 0.7639], ["O", 0.8571, 0.5998, 0.9186], ["O", 0.1575, 0.3884, 0.7764], ["O", 0.7473, 0.5002, 0.7273], ["O", 0.4511, 0.5802, 0.7944], ["O", 0.0619, 0.5347, 0.635], ["O", 0.3517, 0.5868, 0.6314], ["O", 0.8797, 0.4735, 0.8251], ["Nb", 0.4333, 0.5276, 0.6576], ["O", 0.1267, 0.3116, 0.9676], ["O", 0.656, 0.33, 0.9669], ["O", 0.0805, 0.0994, 0.8371], ["O", 0.1947, 0.1429, 0.9254], ["O", 0.4645, 0.32, 0.9231], ["Nb", 0.1767, 0.4953, 0.6066], ["O", 0.3057, 0.3432, 0.6691], ["O", 0.6411, 0.4944, 0.8274], ["O", 0.3367, 0.6559, 0.9677], ["O", 0.8995, 0.1068, 0.72], ["O", 0.863, 0.8501, 0.6694], ["Nb", 0.7934, 0.7266, 0.9025], ["Nb", 0.9231, 0.0936, 0.814], ["O", 0.634, 0.8066, 0.9659], ["Si", 0.3111, 0.3038, 0.9143], ["Nb", 0.9528, 0.8763, 0.7625], ["O", 0.957, 0.1238, 0.6645], ["Nb", 0.4761, 0.4147, 0.8085], ["O", 0.7525, 0.0117, 0.8333], ["O", 0.5226, 0.4993, 0.5823], ["O", 0.1639, 0.8716, 0.5847], ["O", 0.1444, 0.081, 0.6869], ["O", 0.9282, 0.4798, 0.8731], ["O", 0.3095, 0.4482, 0.9253], ["Nb", 0.0469, 0.475, 0.8423], ["O", 0.5104, 0.1112, 0.912], ["O", 0.3464, 0.1683, 0.9684], ["O", 0.0362, 0.3914, 0.9252], ["O", 0.8935, 0.1708, 0.7823], ["O", 0.8722, 0.3718, 0.6818], ["O", 0.3928, 0.2173, 0.8189], ["O", 0.1476, 0.8246, 0.9673], ["O", 0.7376, 0.3684, 0.6291], ["O", 0.4985, 0.0323, 0.9666], ["O", 0.5041, 0.9992, 0.5835], ["Nb", 0.0075, 0.2267, 0.7489], ["O", 0.8121, 0.6431, 0.5836], ["O", 0.5243, 0.4581, 0.6321], ["O", 0.4695, 0.5587, 0.7306], ["O", 0.0239, 0.4983, 0.5839], ["O", 0.1654, 0.3672, 0.7237], ["Si", 0.7902, 0.6797, 0.6666], ["O", 0.2782, 0.3018, 0.8826], ["Nb", 0.7663, 0.463, 0.8552], ["Si", 0.1629, 0.018, 0.5958], ["O", 0.8466, 0.2102, 0.9669], ["O", 0.6614, 0.9902, 0.6353], ["O", 0.7496, 0.8698, 0.8873], ["O", 0.3173, 0.6505, 0.5834], ["O", 0.4039, 0.705, 0.9158], ["Nb", 0.2777, 0.5708, 0.7867], ["O", 0.4879, 0.5051, 0.9683], ["O", 0.1927, 0.5386, 0.8721], ["O", 0.6229, 0.6385, 0.9205], ["O", 0.8186, 0.1693, 0.8836], ["O", 0.905, 0.3496, 0.7392], ["Nb", 0.704, 0.0028, 0.8707], ["O", 0.017, 0.0089, 0.5826], ["O", 0.7837, 0.6375, 0.8694], ["O", 0.6235, 0.6132, 0.6755], ["O", 0.6528, 0.3388, 0.5823], ["Nb", 0.9562, 0.9978, 0.696], ["Si", 0.9875, 0.2636, 0.9471], ["Nb", 0.6645, 0.4878, 0.6058], ["O", 0.1578, 0.0509, 0.6273], ["Nb", 0.6203, 0.545, 0.7462], ["O", 0.5299, 0.3981, 0.7715], ["Si", 0.4917, 0.1213, 0.8796], ["Nb", 0.2832, 0.5627, 0.7199], ["O", 0.1293, 0.3208, 0.629], ["Nb", 0.6648, 0.9991, 0.601], ["Nb", 0.1361, 0.1853, 0.6508]]}, "structure_after_r2scan": {"lattice_angstrom": [[9.228, 5.328, 0.0], [-9.228, 5.328, 0.0], [0.0, 0.0, 49.796]], "sites_fractional": [["Si", 0.0046, 0.4999, 0.5512], ["Si", 0.1668, 0.8383, 0.5515], ["Si", 0.0009, 0.0015, 0.5496], ["Si", 0.1696, 0.3359, 0.549], ["Si", 0.3333, 0.6658, 0.5505], ["Si", 0.333, 0.1677, 0.5496], ["Si", 0.5047, 0.5002, 0.5502], ["Si", 0.6673, 0.8324, 0.5502], ["Si", 0.499, 0.0, 0.55], ["Si", 0.6663, 0.3325, 0.5495], ["Si", 0.833, 0.6644, 0.5505], ["Si", 0.8353, 0.1683, 0.5502], ["C", 0.1678, 0.6706, 0.5388], ["C", 0.3338, 0.0008, 0.5377], ["C", 0.1672, 0.1683, 0.537], ["C", 0.3379, 0.5021, 0.5376], ["C", 0.4998, 0.8327, 0.5381], ["C", 0.4997, 0.3323, 0.5374], ["C", 0.6688, 0.6678, 0.5377], ["C", 0.8339, 0.0004, 0.5379], ["C", 0.6672, 0.1665, 0.5377], ["C", 0.8363, 0.4992, 0.5382], ["C", 0.9989, 0.8324, 0.538], ["C", 0.0009, 0.3335, 0.5375], ["Si", 0.1666, 0.6678, 0.5003], ["Si", 0.3333, 0.9998, 0.4998], ["Si", 0.1667, 0.1671, 0.4995], ["Si", 0.3347, 0.5006, 0.4998], ["Si", 0.4996, 0.8328, 0.5], ["Si", 0.4994, 0.3328, 0.4996], ["Si", 0.6671, 0.6671, 0.4998], ["Si", 0.8336, 0.0, 0.4999], ["Si", 0.6667, 0.1667, 0.4998], ["Si", 0.8344, 0.4999, 0.5001], ["Si", 0.9995, 0.8325, 0.5], ["Si", 0.9997, 0.3331, 0.4998], ["C", 0.1667, 0.5, 0.4872], ["C", 0.3333, 0.8333, 0.4872], ["C", 0.1667, 1.0, 0.4872], ["C", 0.3333, 0.3333, 0.4872], ["C", 0.5, 0.6667, 0.4872], ["C", 0.5, 0.1667, 0.4872], ["C", 0.6667, 0.5, 0.4872], ["C", 0.8333, 0.8333, 0.4872], ["C", 0.6667, 1.0, 0.4872], ["C", 0.8333, 0.3333, 0.4872], ["C", 0.0, 0.6667, 0.4872], ["C", 0.0, 0.1667, 0.4872], ["Si", 0.1667, 0.5, 0.4492], ["Si", 0.3333, 0.8333, 0.4492], ["Si", 0.1667, 1.0, 0.4492], ["Si", 0.3333, 0.3333, 0.4492], ["Si", 0.5, 0.6667, 0.4492], ["Si", 0.5, 0.1667, 0.4492], ["Si", 0.6667, 0.5, 0.4492], ["Si", 0.8333, 0.8333, 0.4492], ["Si", 0.6667, 1.0, 0.4492], ["Si", 0.8333, 0.3333, 0.4492], ["Si", 0.0, 0.6667, 0.4492], ["Si", 0.0, 0.1667, 0.4492], ["C", 0.1667, 0.6667, 0.4365], ["C", 0.3333, 0.0, 0.4365], ["C", 0.1667, 0.1667, 0.4365], ["C", 0.3333, 0.5, 0.4365], ["C", 0.5, 0.8333, 0.4365], ["C", 0.5, 0.3333, 0.4365], ["C", 0.6667, 0.6667, 0.4365], ["C", 0.8333, 0.0, 0.4365], ["C", 0.6667, 0.1667, 0.4365], ["C", 0.8333, 0.5, 0.4365], ["C", 0.0, 0.8333, 0.4365], ["C", 0.0, 0.3333, 0.4365], ["Si", 0.1667, 0.6667, 0.3986], ["Si", 0.3333, 0.0, 0.3986], ["Si", 0.1667, 0.1667, 0.3986], ["Si", 0.3333, 0.5, 0.3986], ["Si", 0.5, 0.8333, 0.3986], ["Si", 0.5, 0.3333, 0.3986], ["Si", 0.6667, 0.6667, 0.3986], ["Si", 0.8333, 0.0, 0.3986], ["Si", 0.6667, 0.1667, 0.3986], ["Si", 0.8333, 0.5, 0.3986], ["Si", 0.0, 0.8333, 0.3986], ["Si", 0.0, 0.3333, 0.3986], ["C", 1.0, 0.5, 0.3861], ["C", 0.1667, 0.8333, 0.3861], ["C", 0.0, 0.0, 0.3861], ["C", 0.1667, 0.3333, 0.3861], ["C", 0.3333, 0.6667, 0.3861], ["C", 0.3333, 0.1667, 0.3861], ["C", 0.5, 0.5, 0.3861], ["C", 0.6667, 0.8333, 0.3861], ["C", 0.5, 1.0, 0.3861], ["C", 0.6667, 0.3333, 0.3861], ["C", 0.8333, 0.6667, 0.3861], ["C", 0.8333, 0.1667, 0.3861], ["Si", 1.0, 0.5, 0.3481], ["Si", 0.1667, 0.8333, 0.3481], ["Si", 0.0, 0.0, 0.3481], ["Si", 0.1667, 0.3333, 0.3481], ["Si", 0.3333, 0.6667, 0.3481], ["Si", 0.3333, 0.1667, 0.3481], ["Si", 0.5, 0.5, 0.3481], ["Si", 0.6667, 0.8333, 0.3481], ["Si", 0.5, 1.0, 0.3481], ["Si", 0.6667, 0.3333, 0.3481], ["Si", 0.8333, 0.6667, 0.3481], ["Si", 0.8333, 0.1667, 0.3481], ["C", 0.1667, 0.6667, 0.3354], ["C", 0.3333, 0.0, 0.3354], ["C", 0.1667, 0.1667, 0.3354], ["C", 0.3333, 0.5, 0.3354], ["C", 0.5, 0.8333, 0.3354], ["C", 0.5, 0.3333, 0.3354], ["C", 0.6667, 0.6667, 0.3354], ["C", 0.8333, 0.0, 0.3354], ["C", 0.6667, 0.1667, 0.3354], ["C", 0.8333, 0.5, 0.3354], ["C", 0.0, 0.8333, 0.3354], ["C", 0.0, 0.3333, 0.3354], ["H", 0.1667, 0.6667, 0.3139], ["H", 0.3333, 0.0, 0.3139], ["H", 0.1667, 0.1667, 0.3139], ["H", 0.3333, 0.5, 0.3139], ["H", 0.5, 0.8333, 0.3139], ["H", 0.5, 0.3333, 0.3139], ["H", 0.6667, 0.6667, 0.3139], ["H", 0.8333, 0.0, 0.3139], ["H", 0.6667, 0.1667, 0.3139], ["H", 0.8333, 0.5, 0.3139], ["H", 0.0, 0.8333, 0.3139], ["H", 0.0, 0.3333, 0.3139], ["Si", 0.9988, 0.5019, 0.0009], ["Si", 0.1642, 0.8323, 0.0001], ["Si", 0.0017, 0.9974, 0.0006], ["Si", 0.1598, 0.3282, 0.0001], ["Si", 0.3313, 0.663, 0.0001], ["Si", 0.3343, 0.1658, 0.001], ["Si", 0.4971, 0.4978, 0.0004], ["Si", 0.662, 0.8296, 0.9989], ["Si", 0.4979, 0.0009, 0.9997], ["Si", 0.667, 0.334, 0.001], ["Si", 0.8334, 0.6667, 0.0006], ["Si", 0.8334, 0.1709, 0.9996], ["C", 0.1671, 0.6668, 0.0126], ["C", 0.3311, 0.9978, 0.0128], ["C", 0.1668, 0.166, 0.0126], ["C", 0.3289, 0.4952, 0.0125], ["C", 0.4983, 0.8333, 0.0118], ["C", 0.5003, 0.3338, 0.013], ["C", 0.6652, 0.666, 0.0123], ["C", 0.8318, 0.9995, 0.0106], ["C", 0.6662, 0.1663, 0.0126], ["C", 0.8319, 0.4994, 0.0131], ["C", 0.9991, 0.8323, 0.0135], ["C", 0.9984, 0.3348, 0.013], ["Si", 0.167, 0.6668, 0.0505], ["Si", 0.3326, 0.9991, 0.0506], ["Si", 0.167, 0.1667, 0.0506], ["Si", 0.3321, 0.4987, 0.0504], ["Si", 0.4997, 0.8335, 0.0502], ["Si", 0.5001, 0.3337, 0.0507], ["Si", 0.6666, 0.6667, 0.0503], ["Si", 0.8325, 0.9995, 0.0498], ["Si", 0.6667, 0.1665, 0.0505], ["Si", 0.8329, 0.4997, 0.0508], ["Si", 1.0, 0.8331, 0.0508], ["Si", 0.9998, 0.3339, 0.0507], ["C", 0.1667, 0.5, 0.0631], ["C", 0.3333, 0.8333, 0.0631], ["C", 0.1667, 1.0, 0.0631], ["C", 0.3333, 0.3333, 0.0631], ["C", 0.5, 0.6667, 0.0631], ["C", 0.5, 0.1667, 0.0631], ["C", 0.6667, 0.5, 0.0631], ["C", 0.8333, 0.8333, 0.0631], ["C", 0.6667, 1.0, 0.0631], ["C", 0.8333, 0.3333, 0.0631], ["C", 0.0, 0.6667, 0.0631], ["C", 0.0, 0.1667, 0.0631], ["Si", 0.1667, 0.5, 0.1011], ["Si", 0.3333, 0.8333, 0.1011], ["Si", 0.1667, 1.0, 0.1011], ["Si", 0.3333, 0.3333, 0.1011], ["Si", 0.5, 0.6667, 0.1011], ["Si", 0.5, 0.1667, 0.1011], ["Si", 0.6667, 0.5, 0.1011], ["Si", 0.8333, 0.8333, 0.1011], ["Si", 0.6667, 1.0, 0.1011], ["Si", 0.8333, 0.3333, 0.1011], ["Si", 0.0, 0.6667, 0.1011], ["Si", 0.0, 0.1667, 0.1011], ["C", 0.1667, 0.6667, 0.1138], ["C", 0.3333, 0.0, 0.1138], ["C", 0.1667, 0.1667, 0.1138], ["C", 0.3333, 0.5, 0.1138], ["C", 0.5, 0.8333, 0.1138], ["C", 0.5, 0.3333, 0.1138], ["C", 0.6667, 0.6667, 0.1138], ["C", 0.8333, 0.0, 0.1138], ["C", 0.6667, 0.1667, 0.1138], ["C", 0.8333, 0.5, 0.1138], ["C", 0.0, 0.8333, 0.1138], ["C", 0.0, 0.3333, 0.1138], ["Si", 0.1667, 0.6667, 0.1517], ["Si", 0.3333, 0.0, 0.1517], ["Si", 0.1667, 0.1667, 0.1517], ["Si", 0.3333, 0.5, 0.1517], ["Si", 0.5, 0.8333, 0.1517], ["Si", 0.5, 0.3333, 0.1517], ["Si", 0.6667, 0.6667, 0.1517], ["Si", 0.8333, 0.0, 0.1517], ["Si", 0.6667, 0.1667, 0.1517], ["Si", 0.8333, 0.5, 0.1517], ["Si", 0.0, 0.8333, 0.1517], ["Si", 0.0, 0.3333, 0.1517], ["C", 1.0, 0.5, 0.1642], ["C", 0.1667, 0.8333, 0.1642], ["C", 0.0, 0.0, 0.1642], ["C", 0.1667, 0.3333, 0.1642], ["C", 0.3333, 0.6667, 0.1642], ["C", 0.3333, 0.1667, 0.1642], ["C", 0.5, 0.5, 0.1642], ["C", 0.6667, 0.8333, 0.1642], ["C", 0.5, 1.0, 0.1642], ["C", 0.6667, 0.3333, 0.1642], ["C", 0.8333, 0.6667, 0.1642], ["C", 0.8333, 0.1667, 0.1642], ["Si", 1.0, 0.5, 0.2023], ["Si", 0.1667, 0.8333, 0.2023], ["Si", 0.0, 0.0, 0.2023], ["Si", 0.1667, 0.3333, 0.2023], ["Si", 0.3333, 0.6667, 0.2023], ["Si", 0.3333, 0.1667, 0.2023], ["Si", 0.5, 0.5, 0.2023], ["Si", 0.6667, 0.8333, 0.2023], ["Si", 0.5, 1.0, 0.2023], ["Si", 0.6667, 0.3333, 0.2023], ["Si", 0.8333, 0.6667, 0.2023], ["Si", 0.8333, 0.1667, 0.2023], ["C", 0.1667, 0.6667, 0.2149], ["C", 0.3333, 0.0, 0.2149], ["C", 0.1667, 0.1667, 0.2149], ["C", 0.3333, 0.5, 0.2149], ["C", 0.5, 0.8333, 0.2149], ["C", 0.5, 0.3333, 0.2149], ["C", 0.6667, 0.6667, 0.2149], ["C", 0.8333, 0.0, 0.2149], ["C", 0.6667, 0.1667, 0.2149], ["C", 0.8333, 0.5, 0.2149], ["C", 0.0, 0.8333, 0.2149], ["C", 0.0, 0.3333, 0.2149], ["H", 0.1667, 0.6667, 0.2364], ["H", 0.3333, 0.0, 0.2364], ["H", 0.1667, 0.1667, 0.2364], ["H", 0.3333, 0.5, 0.2364], ["H", 0.5, 0.8333, 0.2364], ["H", 0.5, 0.3333, 0.2364], ["H", 0.6667, 0.6667, 0.2364], ["H", 0.8333, 0.0, 0.2364], ["H", 0.6667, 0.1667, 0.2364], ["H", 0.8333, 0.5, 0.2364], ["H", 0.0, 0.8333, 0.2364], ["H", 0.0, 0.3333, 0.2364], ["O", 0.8274, 0.1602, 0.5834], ["O", 0.3925, 0.3828, 0.838], ["O", 0.903, 0.63, 0.6815], ["O", 0.1774, 0.3555, 0.5815], ["O", 0.8494, 0.6662, 0.9682], ["O", 0.6185, 0.0311, 0.8703], ["O", 0.3841, 0.6147, 0.6866], ["Nb", 0.5115, 0.1861, 0.9467], ["O", 0.3216, 0.643, 0.7563], ["Nb", 0.9014, 0.4923, 0.6515], ["O", 0.1446, 0.6076, 0.7128], ["O", 0.0158, 0.9919, 0.9684], ["Nb", 0.2008, 0.5324, 0.9086], ["O", 0.0725, 0.2711, 0.8232], ["O", 0.9968, 0.5182, 0.9678], ["O", 0.8541, 0.8316, 0.7182], ["O", 0.3987, 0.0879, 0.8689], ["Nb", 0.0016, 0.6654, 0.9456], ["O", 0.0102, 0.7218, 0.7455], ["Si", 0.0348, 0.0175, 0.9366], ["O", 0.3113, 0.1529, 0.5825], ["O", 0.1874, 0.5545, 0.8159], ["O", 0.9478, 0.1028, 0.9299], ["Nb", 0.4893, 0.6478, 0.945], ["O", 0.9949, 0.9336, 0.7878], ["Nb", 0.3133, 0.1863, 0.8491], ["O", 0.9803, 0.8581, 0.9233], ["O", 0.0541, 0.0621, 0.7391], ["O", 0.6673, 0.8406, 0.5835], ["O", 0.6666, 0.3002, 0.8736], ["Nb", 0.9387, 0.5041, 0.717], ["O", 0.1316, 0.658, 0.9192], ["O", 0.8229, 0.6265, 0.6364], ["O", 0.7436, 0.6952, 0.7648], ["O", 0.8516, 0.5874, 0.918], ["O", 0.1808, 0.3482, 0.772], ["O", 0.7473, 0.488, 0.7267], ["O", 0.4621, 0.5422, 0.7955], ["O", 0.0743, 0.5394, 0.6353], ["O", 0.3589, 0.5797, 0.6312], ["O", 0.8768, 0.3796, 0.8285], ["Nb", 0.4447, 0.5216, 0.6565], ["O", 0.1278, 0.3043, 0.9675], ["O", 0.6614, 0.328, 0.9673], ["O", 0.1375, 0.0729, 0.8328], ["O", 0.1975, 0.126, 0.9273], ["O", 0.4678, 0.3003, 0.9216], ["Nb", 0.1809, 0.4949, 0.6059], ["O", 0.3149, 0.3366, 0.6679], ["O", 0.7065, 0.4916, 0.8227], ["O", 0.3407, 0.6522, 0.9674], ["O", 0.8845, 0.1201, 0.7149], ["O", 0.87, 0.8579, 0.6662], ["Nb", 0.805, 0.7182, 0.9014], ["Nb", 0.9811, 0.0743, 0.8078], ["O", 0.636, 0.8048, 0.9657], ["Si", 0.3117, 0.2813, 0.914], ["Nb", 0.9397, 0.8373, 0.7518], ["O", 0.9597, 0.1254, 0.6635], ["Nb", 0.5231, 0.3979, 0.8092], ["O", 0.8157, 0.9896, 0.8301], ["O", 0.5305, 0.4986, 0.5826], ["O", 0.1658, 0.8695, 0.5844], ["O", 0.137, 0.0718, 0.6862], ["O", 0.9856, 0.53, 0.8682], ["O", 0.3073, 0.4264, 0.9228], ["Nb", 0.0593, 0.4162, 0.842], ["O", 0.5547, 0.1132, 0.9144], ["O", 0.3559, 0.1683, 0.9685], ["O", 0.0296, 0.373, 0.925], ["O", 0.9195, 0.1341, 0.7775], ["O", 0.895, 0.3942, 0.6848], ["O", 0.4461, 0.204, 0.8183], ["O", 0.15, 0.8205, 0.9671], ["O", 0.7558, 0.3718, 0.6299], ["O", 0.5002, 0.024, 0.9671], ["O", 0.5044, 0.9984, 0.5832], ["Nb", 0.0148, 0.2149, 0.7425], ["O", 0.8189, 0.6441, 0.5835], ["O", 0.5354, 0.4524, 0.6319], ["O", 0.4706, 0.5351, 0.7307], ["O", 0.0273, 0.4961, 0.5838], ["O", 0.1723, 0.3593, 0.7187], ["Si", 0.8034, 0.6868, 0.666], ["O", 0.2746, 0.2503, 0.8822], ["Nb", 0.8049, 0.4647, 0.8551], ["Si", 0.1656, 0.0158, 0.5954], ["O", 0.8463, 0.1969, 0.9668], ["O", 0.6554, 0.9918, 0.6352], ["O", 0.8241, 0.9069, 0.8861], ["O", 0.3196, 0.65, 0.5835], ["O", 0.3942, 0.6857, 0.916], ["Nb", 0.2877, 0.5268, 0.7863], ["O", 0.4903, 0.5017, 0.9674], ["O", 0.1986, 0.4925, 0.8724], ["O", 0.631, 0.6583, 0.9174], ["O", 0.9354, 0.222, 0.8687], ["O", 0.9384, 0.3706, 0.7397], ["Nb", 0.7972, 0.0368, 0.8661], ["O", 0.0203, 0.0079, 0.5824], ["O", 0.7891, 0.6325, 0.868], ["O", 0.6354, 0.613, 0.6747], ["O", 0.6599, 0.3369, 0.5824], ["Nb", 0.948, 0.0009, 0.6946], ["Si", 0.9874, 0.2487, 0.9474], ["Nb", 0.6752, 0.4871, 0.6051], ["O", 0.1619, 0.0463, 0.6272], ["Nb", 0.6225, 0.5265, 0.7463], ["O", 0.5415, 0.3742, 0.7708], ["Si", 0.5534, 0.131, 0.8822], ["Nb", 0.2949, 0.5566, 0.7189], ["O", 0.1352, 0.3173, 0.6289], ["Nb", 0.6646, 0.9998, 0.6009], ["Nb", 0.1412, 0.1813, 0.6503]]}, "definitions": "The barrier for holes is the channel's valence edge less the insulator's, and that for electrons is the insulator's conduction edge less the channel's. By our own rule, the glass's valence edge passes over one filled level for every 20 anions, which in oxides usually puts it 0.2 to 0.7 eV under the highest, and with nitrogen can put it further. Its conduction edge passes over up to as many empty levels that are spread over fewer than ten atoms.", "run_times": ["r²SCAN and HSE06 on the channel's crystal (8 atoms): 8 s on 16 vCPUs (Intel Xeon).", "melt, quench and vibrations of the glass with PET-MAD, 6 runs (102 atoms): 1,927 to 2,257 s each on 4 vCPUs (AMD EPYC).", "r²SCAN relaxation of the glass in the DFT code, 6 runs (102 atoms): 293 to 1,144 s each on 16 vCPUs (AMD EPYC, Intel Xeon).", "levels of the glass in the DFT code, once with HSE06 and twice with dielectric-dependent PBE0, 6 runs (102 atoms): 356 to 1,213 s each on 16 vCPUs (AMD EPYC, Intel Xeon).", "melt and quench of the insulator on the channel with PET-MAD, 10 runs (282 atoms): 1,408 to 6,523 s each on 16 vCPUs (AMD EPYC).", "r²SCAN relaxation of the stack in the DFT code, 10 runs (378 atoms): 264 to 439 s each on 16 vCPUs (AMD EPYC, Intel Xeon)."]}